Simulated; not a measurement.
{"formula": "SrCrF5", "space_group": "P2_12_12_1", "property": "band gap and magnetic moments under pressure", "method": {"name": "r²SCAN+U (U = 1 eV on Cr), from cells of slightly less and more volume with the shape and atoms relaxed, at 0 K", "program": "dft", "known_error": "In our tests of r²SCAN on nine mostly stiff crystals without moments, the gap's dE/d ln V was on average 1.0 eV from the measured one and its dE/dP 7 meV per GPa, though a soft crystal's error per GPa can be many times that, and those tests say nothing of a magnet's slopes."}, "notes": ["The remaining notes are on the crystal's structure and ground state.", "In our tests on five chlorides and bromides, the gap in r²SCAN with a U was up to 1.5 eV too narrow. We have tested no fluoride, whose gap may be several eV too narrow.", "r²SCAN+U can choose the wrong magnetic order, or give one to a crystal that really has none."], "caution": "Some of these results are doubtful; see the notes after them.", "values": {"gap_slope_with_pressure_meV_per_GPa": 7.2, "gap_slope_with_log_volume_eV": -0.26, "least_direct_gap_slope_with_log_volume_eV": -0.71, "log_moment_slope_with_log_volume": 0.03, "hydrostatic_bulk_modulus_GPa": 35.3}, "structure": {"cell": {"a": 4.989, "b": 5.591, "c": 13.292}, "sites": [["Sr", "4a", 0.2437, 0.1558, 0.3412], ["Cr", "4a", 0.1738, 0.8614, 0.5883], ["F", "4a", 0.0068, 0.1236, 0.5244], ["F", "4a", 0.0793, 0.3688, 0.8068], ["F", "4a", 0.0641, 0.1338, 0.9791], ["F", "4a", 0.1219, 0.9328, 0.1691], ["F", "4a", 0.159, 0.3955, 0.1555]], "relaxed_in": "r²SCAN+U (U = 1 eV on Cr)", "starting_structure": "a guess, made by putting other elements into another crystal's structure, and relaxing or resizing it with learned potentials"}, "ground_state": {"method": "r²SCAN+U", "program": "dft", "energy_above_hull_meV_per_atom": 0, "band_gap_eV": 4.03, "magnetic_order": "antiferromagnetic", "kind_of_order_is_decided_in_this_method": false}, "notes_on_the_results": {"notes": ["With 2% less and more volume (steps of 0.02 in ln V), and the shape and atoms relaxed, in the same magnetic order, the pressure changes by +0.69 and −0.72 GPa, which is a bulk modulus of 35.3 GPa. Each 1% of volume changes a by 0.57%, b by 0.41% and c by 0.02%.", "The r²SCAN+U gap changes by +5 meV when squeezed and by −5 meV when stretched, so dE/d ln V is −0.26 eV and dE/dP is 7.2 meV per GPa.", "The least direct gap changes by +15 meV when squeezed and by −13 meV when stretched, so its dE/d ln V is −0.71 eV and its dE/dP is 20.0 meV per GPa.", "The integral of the spin density's size, which is 0.44 μB per atom, changes by −0.05% when squeezed and by +0.06% when stretched, so d ln m/d ln V is 0.03.", "A slope of under 1 eV in the volume is within the method's error, so even its sign is unsure.", "The remaining notes are on the crystal's structure and ground state.", "The magnetic order is undecided, since the lowest states are too close to rank with confidence.", "The gap depends on the order: in r²SCAN+U and on the same k-points, another state, with a net moment of 1.5 μB per formula unit, has a gap that is 0.31 eV narrower."]}, "run_times": {"this_property": ["r²SCAN+U relaxation in a fixed cell, 8 runs (28 atoms, 100 k-points, spin-polarised): from 58 s (3 steps) to 2.1 min (5 steps) on 16 vCPUs, summing to 11 min.", "r²SCAN+U single point with band energies, 3 runs (28 atoms, 100 k-points, spin-polarised): from 39 s (bands at 41 k-points) to 64 s (bands at 48 k-points) on 16 vCPUs, summing to 2.8 min.", "Together these used 3.8 vCPU-hours."]}}